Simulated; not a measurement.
{"formula": "Hf6CoGa2", "space_group": "P-62m", "property": "Raman spectrum", "method": {"name": "harmonic modes at Γ, from force constants by displacements in r²SCAN", "program": "The DFT code, with our own scripts for the modes and their symmetries", "known_error": "In our tests on 8 metals, half of 23 measured Raman lines were met within 2.1%, but three were 13 to 15% off."}, "notes": ["The lines' areas aren't calculated.", "Scattering by magnons is left out.", "The k-points can move a metal's low modes far: in our tests a denser mesh raised one by half in one metal, and made a large imaginary one real in another.", "The values leave out spin–orbit coupling.", "The remaining notes are on the crystal's structure and ground state.", "r²SCAN puts the magnetic metals Cr, Fe and Co too low in energy beside many of their compounds, so one that has been made can seem unstable, most of all where that element is among its competing phases."], "caution": "Some of these results are doubtful; see the notes after them.", "structure": {"cell": {"a": 7.724, "c": 3.323}, "sites": [["Hf", "3f", 0.4011, 0, 0], ["Hf", "3g", 0.7514, 0, 0.5], ["Co", "1a", 0, 0, 0], ["Ga", "2d", "1/3", "2/3", 0.5]], "relaxed_in": "r²SCAN", "starting_structure": "a calculated one from the Materials Project"}, "values": {"lines_allowed_by_symmetry": 10, "strongest_line_cm-1": null, "strongest_line_percent_of_area": null, "strongest_line_efficiency_1e-9_per_cm_per_sr": null, "total_efficiency_1e-9_per_cm_per_sr": null, "lines": [{"frequency_cm-1": 87, "symmetry": "E′", "kinetic_energy_and_motion": "Hf 84%, Ga 16%"}, {"frequency_cm-1": 96, "symmetry": "E′", "kinetic_energy_and_motion": "Hf 81%"}, {"frequency_cm-1": 97, "symmetry": "E″", "kinetic_energy_and_motion": "Hf 100%"}, {"frequency_cm-1": 102, "symmetry": "A1′", "kinetic_energy_and_motion": "Hf 100%"}, {"frequency_cm-1": 107, "symmetry": "E″", "kinetic_energy_and_motion": "Hf 100%"}, {"frequency_cm-1": 132, "symmetry": "E′", "kinetic_energy_and_motion": "Hf 98%"}, {"frequency_cm-1": 147, "symmetry": "A1′", "kinetic_energy_and_motion": "Hf 100%"}, {"frequency_cm-1": 181, "symmetry": "E′", "kinetic_energy_and_motion": "Co 77%, Hf 21%"}, {"frequency_cm-1": 185, "symmetry": "E′", "kinetic_energy_and_motion": "Ga 90%"}, {"frequency_cm-1": 203, "symmetry": "E′", "kinetic_energy_and_motion": "Ga 74%, Hf 23%"}], "optical_modes_by_where_symmetry_allows_them": {"Raman": "2A1′ + 2E″", "infrared": "3A2″", "Raman and infrared": "6E′", "neither Raman nor infrared": "A1″ + 2A2′"}}, "ground_state": {"method": "r²SCAN", "program": "dft", "energy_above_hull_meV_per_atom": 11, "magnetic_order": "ferromagnetic", "kind_of_order_is_decided_in_this_method": false}, "notes_on_the_results": {"notes": ["In r²SCAN the crystal has no gap, so any laser would be in resonance.", "A separate calculation of its harmonic spectrum, by frozen waves, found no imaginary mode at its own wavevectors.", "The remaining notes are on the crystal's structure and ground state.", "The magnetic order is undecided, since the lowest states are too close to rank with confidence. DFT often gives a metal weak moments that the real one lacks, so this one's may not be real.", "The moments vanish in a run with spin–orbit coupling, so the magnetic order that is given may exist only without it."]}, "run_times": {"this_property": ["r²SCAN finite-difference Γ-point phonons with their ground state (9 atoms, 735 k-points, spin-polarised): 22 min on 16 vCPUs (AMD EPYC)."]}}